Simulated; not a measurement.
{"property": "hyperfine couplings of a paramagnetic defect, as ESR and ENDOR would see them", "host": "α-quartz SiO₂", "formula": "SiO2", "defect": "C on a site of Si next to a vacancy of O", "symbol": "C_Si–v_O", "charge": 1, "spin_S": "1/2", "method": "Every coupling is calculated by DFT, and not measured, in the plane-wave PAW program VASP 6.6.1 (a patched build), with the tensors as in Szász, Hornos, Marsman and Gali (Phys. Rev. B 88, 075202). Each is under its method's name: the screened hybrid HSE06; DD-PBE0, an unscreened hybrid with a share of 1/ε∞ = 0.417 of exact exchange (with ε∞ from r²SCAN in our DFT code); the meta-GGA r²SCAN; or the GGA PBEsol. With less exact exchange a trapped carrier tends to spread further. The cell has 144 sites, on r²SCAN's lattice from our DFT code, with the Γ point alone, a cutoff of 400 eV and the PAW files C, O and Si_GW. The starting structure and the spin came from an earlier search over sites, shapes and spins, in r²SCAN and HSE06 in our DFT code. HSE06 relaxed it at that spin, aiming at forces under 0.05 eV/Å. Each method was then made self-consistent at that one structure and spin, from HSE06's orbitals. The contact term includes VASP's perturbative term for the core's polarisation at C and O, which VASP finds with a GGA's potential in every method. It leaves out the frozen core's polarisation at Si. The calculation is scalar-relativistic, with no spin–orbit coupling, and so has no g shift and no orbital term. It has no vibrations either. Nuclear spins, moments and abundances are from EasySpin's table, after Stone (IAEA INDC(NDS)-0658 and 0650).", "lab_check": "For nuclei other than transition-metal guests' own, the method passed its check against 73 measured couplings of 45 centres: HSE06's median error in a coupling's size was 7%, with 65 within 30%. DD-PBE0's was 7%, r²SCAN's 10% and PBEsol's 19%. HSE06's median error in 16 measured quadrupole couplings' sizes was 8%, and 58 of 71 centres had the point group of their source's model. Signs weren't checked, and many of the measured values were read from abstracts or from others' tables. Another 8 measured centres have no finished calculation.", "known_error": "In tests in HSE06 on a few centres, the largest coupling of the atom with the most spin changed by up to 7% in a cell twice as large (5 centres, in SiC, AlN, Si₃N₄ and HfO₂), by up to 3% with a higher cutoff and finer grids (9 centres), and by under 1% when relaxed further (10). In the first two of those tests, weaker couplings changed by up to 11% and 6%. All of those were at the Γ point. For five more centres in smaller cells of InGaZnO₄, In₂O₃ and ZnO, three of them at a mean-value point, the higher cutoff and finer grids changed none by over 4%. In narrower gaps the spin reaches further, and the errors are larger: for Se⁺ in Si, in PBEsol, 512 sites on a mesh changed the nearest Si's coupling by about 20%, and a weaker one by over a factor of two. Each PAW file was tested on a few small radicals or free ions, against all-electron X2C in PySCF in the same functional, with the coupling's operator by our own code. Each isotope below has VASP's error in a for the worst test with s-like spin, and for the worst with pure p or d spin, whose a comes from polarisation alone, where there was such a test. Those errors are percentages of the all-electron HSE06 value, and a positive one lies on the side away from zero. With p or d spin, much of r²SCAN's and PBEsol's difference from HSE06 in a is this error in the core's treatment, so b and the atoms' spins compare the functionals more fairly. The field gradients weren't tested in that way. Quadrupole couplings of B, Zn, Ga, Ge and In may be somewhat off. Searching 61 defects again, with three times the random moves, found a lower state at 7 of their 183 stable charges (4%).", "definitions": "Couplings are for H = S·A·I, with the state's whole spin S, and include the sign of the isotope's magnetic moment. The isotropic part a is the contact term. The axial part b is half of the dipolar principal value of largest size, so an axial tensor has a + 2b along its axis and a − b across it. At g = 2, 28.0 MHz splits a line by 1 mT. Vzz is the electric field gradient's principal value of largest size, and η is |Vxx − Vyy|/|Vzz|. In the methods other than HSE06, b and Vzz are from the principal values whose axes lie nearest to HSE06's. An atom's spin is the net spin, in electrons, of all the space that is nearer to it than to any other atom, so a vacancy's is shared among its neighbours. The parts by angular momentum are those within its PAW sphere, which misses much of a diffuse orbital and can take in some of a neighbour's. Places are in Å from the defect's middle. They and the axes are in the Cartesian frame of the primitive cell below. A small v is a vacancy.", "notes": ["In the search this charge was never the lowest, at any Fermi level in the gap, so it would be seen only out of equilibrium, as after light or irradiation."], "structure_in_HSE06": {"in_words": "One C lies 0.61 Å from a 4-fold site of Si, with 3 O at 1.27 to 1.28 Å. A 2-fold site of O is empty, 2.23 Å from the C.", "atoms_as_element_x_y_z_spin": ["C 0.70 0.32 -0.80 0.02", "O 1.53 0.37 0.16 0.02", "O 0.02 1.37 -1.04 0.02", "O 0.51 -0.73 -1.52 0.01", "Si -2.18 -0.09 1.44 0.70"]}, "spin_on_all_atoms_by_element": {"HSE06": {"C": 0.02, "O": 0.27, "Si": 0.71}, "DD-PBE0": {"C": 0.02, "O": 0.26, "Si": 0.72}, "r²SCAN": {"C": 0.02, "O": 0.27, "Si": 0.71}, "PBEsol": {"C": 0.02, "O": 0.28, "Si": 0.69}}, "isotopes": {"¹³C": {"I": "1/2", "γ/2π_MHz/T": 10.708, "natural_abundance_percent": 1.07, "tests_on_radicals": {"with s-like spin": {"all_electron_a_in_HSE06_MHz": 288, "VASP's_error_percent": {"HSE06": 1, "r²SCAN": 9, "PBEsol": 5}}, "with pure p spin": {"all_electron_a_in_HSE06_MHz": 83.2, "VASP's_error_percent": {"HSE06": 5, "r²SCAN": 40, "PBEsol": 19}}, "VASP's_error_in_b_in_HSE06_percent": 3}}, "²⁹Si": {"I": "1/2", "γ/2π_MHz/T": -8.465, "natural_abundance_percent": 4.6832, "tests_on_radicals": {"with s-like spin": {"all_electron_a_in_HSE06_MHz": -416, "VASP's_error_percent": {"HSE06": 1, "r²SCAN": -5, "PBEsol": 2}}, "with pure p spin": {"all_electron_a_in_HSE06_MHz": -145, "VASP's_error_percent": {"HSE06": 3, "r²SCAN": -15, "PBEsol": 8}}, "VASP's_error_in_b_in_HSE06_percent": -1}}, "¹⁷O": {"I": "5/2", "γ/2π_MHz/T": -5.774, "Q_barn": -0.0256, "natural_abundance_percent": 0.038, "tests_on_radicals": {"with s-like spin": {"all_electron_a_in_HSE06_MHz": -275, "VASP's_error_percent": {"HSE06": 3, "r²SCAN": 15, "PBEsol": 6}}, "with pure p spin": {"all_electron_a_in_HSE06_MHz": -58.8, "VASP's_error_percent": {"HSE06": 5, "r²SCAN": 69, "PBEsol": 19}}, "VASP's_error_in_b_in_HSE06_percent": 2}}}, "about_the_shells": "No symmetry was imposed on the runs. The approximate point group has those of the crystal's operations that keep the nearby atoms within 0.07 Å (0.2 Å in a flexible network, if its bonds match), and the main spins and their couplings within 15%, in HSE06 or on a mesh if one was run. Spins and tensors are averaged over it, since the supercell and its k-point often have less symmetry than the defect. Where they split like nuclei by more than that, the group found is too low. A shell is the nuclei of one element that lie about as far from the defect's middle and whose principal values match within about 5% of the largest, by symmetry or by chance. Its values are their mean, and its place, neighbours and axis are those of one of them. Only the defect's own atoms, those with the most spin and the most strongly coupled are given, and none that lies nearly as close to the defect's image in the next cell. The values are for one frozen structure, whose spin can be gathered on fewer atoms than ESR finds. A real centre that hops or tunnels between like distortions shows their average, and one on another of the host's sites may differ.", "approximate_point_group": "C1", "shells": [{"nucleus": "¹³C", "count": 1, "role": "the defect's own", "place_Å": "0.70 0.32 -0.80", "from_the_nearest_atom_with_the_most_spin_Å": 3.67, "neighbours": "3 O at 1.27 to 1.28 Å", "spin_on_each_atom": {"HSE06": 0.022, "DD-PBE0": 0.021, "r²SCAN": 0.022, "PBEsol": 0.024}, "spin_in_its_sphere_in_HSE06": {"p": -0.001}, "isotropic_a_MHz": {"HSE06": -0.58, "DD-PBE0": -0.62, "r²SCAN": -0.57, "PBEsol": -0.63}, "core's_part_of_a_in_HSE06_MHz": 0.12, "axial_b_MHz": {"HSE06": 0.66, "DD-PBE0": 0.65, "r²SCAN": 0.64, "PBEsol": 0.67}, "principal_values_in_HSE06_MHz": [-1.26, -1.22, 0.74], "axis_of_b_in_HSE06": "0.73 0.16 -0.66"}, {"nucleus": "²⁹Si", "count": 1, "role": "the one with the most spin in HSE06", "place_Å": "-2.18 -0.09 1.44", "neighbours": "3 O at 1.62 Å", "spin_on_each_atom": {"HSE06": 0.695, "DD-PBE0": 0.706, "r²SCAN": 0.69, "PBEsol": 0.67}, "spin_in_its_sphere_in_HSE06": {"s": 0.118, "p": 0.158, "d": 0.021}, "isotropic_a_MHz": {"HSE06": -1088, "DD-PBE0": -1102, "r²SCAN": -1092, "PBEsol": -1060}, "axial_b_MHz": {"HSE06": -56.3, "DD-PBE0": -57.9, "r²SCAN": -55.3, "PBEsol": -52.4}, "principal_values_in_HSE06_MHz": [-1201, -1032, -1032], "axis_of_b_in_HSE06": "0.90 -0.16 -0.40"}, {"nucleus": "¹⁷O", "count": 1, "place_Å": "-3.16 0.44 0.26", "from_the_nearest_atom_with_the_most_spin_Å": 1.62, "neighbours": "2 Si at 1.62 Å", "spin_on_each_atom": {"HSE06": 0.06, "DD-PBE0": 0.059, "r²SCAN": 0.06, "PBEsol": 0.062}, "spin_in_its_sphere_in_HSE06": {"s": 0.01, "p": 0.037}, "isotropic_a_MHz": {"HSE06": -94.2, "DD-PBE0": -93.6, "r²SCAN": -98.3, "PBEsol": -96.3}, "core's_part_of_a_in_HSE06_MHz": 4.71, "axial_b_MHz": {"HSE06": -8.27, "DD-PBE0": -8.16, "r²SCAN": -8.48, "PBEsol": -8.2}, "principal_values_in_HSE06_MHz": [-111, -86.5, -85.4], "axis_of_b_in_HSE06": "0.92 -0.37 0.09", "quadrupole_coupling_eQVzz/h_MHz": {"HSE06": -5.43, "DD-PBE0": -5.52, "r²SCAN": -5.2, "PBEsol": -5.17}, "η_in_HSE06": 0.16}, {"nucleus": "¹⁷O", "count": 1, "place_Å": "-2.75 -1.47 2.05", "from_the_nearest_atom_with_the_most_spin_Å": 1.62, "neighbours": "2 Si at 1.62 Å", "spin_on_each_atom": {"HSE06": 0.053, "DD-PBE0": 0.051, "r²SCAN": 0.053, "PBEsol": 0.055}, "spin_in_its_sphere_in_HSE06": {"s": 0.01, "p": 0.031}, "isotropic_a_MHz": {"HSE06": -87.5, "DD-PBE0": -87.0, "r²SCAN": -91.3, "PBEsol": -88.9}, "core's_part_of_a_in_HSE06_MHz": 3.91, "axial_b_MHz": {"HSE06": -7.2, "DD-PBE0": -7.09, "r²SCAN": -7.49, "PBEsol": -7.18}, "principal_values_in_HSE06_MHz": [-102, -80.8, -79.8], "axis_of_b_in_HSE06": "0.86 0.34 -0.38", "quadrupole_coupling_eQVzz/h_MHz": {"HSE06": -5.46, "DD-PBE0": -5.54, "r²SCAN": -5.24, "PBEsol": -5.2}, "η_in_HSE06": 0.2}, {"nucleus": "¹⁷O", "count": 1, "place_Å": "-2.11 1.03 2.61", "from_the_nearest_atom_with_the_most_spin_Å": 1.62, "neighbours": "2 Si at 1.61 to 1.62 Å", "spin_on_each_atom": {"HSE06": 0.077, "DD-PBE0": 0.075, "r²SCAN": 0.077, "PBEsol": 0.08}, "spin_in_its_sphere_in_HSE06": {"s": 0.006, "p": 0.057}, "isotropic_a_MHz": {"HSE06": -49.5, "DD-PBE0": -51.2, "r²SCAN": -52.8, "PBEsol": -48.3}, "core's_part_of_a_in_HSE06_MHz": 9.56, "axial_b_MHz": {"HSE06": -12.9, "DD-PBE0": -12.7, "r²SCAN": -13.3, "PBEsol": -12.8}, "principal_values_in_HSE06_MHz": [-75.4, -37.2, -36.1], "axis_of_b_in_HSE06": "-0.61 0.45 0.65", "quadrupole_coupling_eQVzz/h_MHz": {"HSE06": -5.2, "DD-PBE0": -5.31, "r²SCAN": -4.94, "PBEsol": -4.93}, "η_in_HSE06": 0.39}, {"nucleus": "¹⁷O", "count": 1, "place_Å": "0.02 1.37 -1.04", "from_the_nearest_atom_with_the_most_spin_Å": 3.62, "neighbours": "1 C at 1.28 Å and 1 Si at 1.71 Å", "spin_on_each_atom": {"HSE06": 0.015, "DD-PBE0": 0.015, "r²SCAN": 0.016, "PBEsol": 0.017}, "spin_in_its_sphere_in_HSE06": {"s": 0.001, "p": 0.004}, "isotropic_a_MHz": {"HSE06": -5.72, "DD-PBE0": -5.41, "r²SCAN": -6.9, "PBEsol": -6.84}, "core's_part_of_a_in_HSE06_MHz": 0.61, "axial_b_MHz": {"HSE06": -1.14, "DD-PBE0": -1.12, "r²SCAN": -1.28, "PBEsol": -1.14}, "principal_values_in_HSE06_MHz": [-8.01, -4.6, -4.57], "axis_of_b_in_HSE06": "-0.57 -0.46 0.68", "quadrupole_coupling_eQVzz/h_MHz": {"HSE06": -9.12, "DD-PBE0": -9.33, "r²SCAN": -8.99, "PBEsol": -8.63}, "η_in_HSE06": 0.55}, {"nucleus": "¹⁷O", "count": 1, "place_Å": "1.53 0.37 0.16", "from_the_nearest_atom_with_the_most_spin_Å": 3.95, "neighbours": "1 C at 1.27 Å and 1 Si at 1.70 Å", "spin_on_each_atom": {"HSE06": 0.015, "DD-PBE0": 0.015, "r²SCAN": 0.016, "PBEsol": 0.017}, "spin_in_its_sphere_in_HSE06": {"p": 0.003}, "isotropic_a_MHz": {"HSE06": -3.92, "DD-PBE0": -3.64, "r²SCAN": -4.97, "PBEsol": -5.03}, "core's_part_of_a_in_HSE06_MHz": 0.43, "axial_b_MHz": {"HSE06": -0.86, "DD-PBE0": -0.84, "r²SCAN": -1.0, "PBEsol": -0.86}, "principal_values_in_HSE06_MHz": [-5.64, -3.07, -3.05], "axis_of_b_in_HSE06": "0.89 0.20 -0.40", "quadrupole_coupling_eQVzz/h_MHz": {"HSE06": -9.75, "DD-PBE0": -9.94, "r²SCAN": -9.63, "PBEsol": -9.27}, "η_in_HSE06": 0.68}, {"nucleus": "¹⁷O", "count": 1, "place_Å": "0.51 -0.73 -1.52", "from_the_nearest_atom_with_the_most_spin_Å": 4.05, "neighbours": "1 C at 1.28 Å and 1 Si at 1.71 Å", "spin_on_each_atom": {"HSE06": 0.009, "DD-PBE0": 0.008, "r²SCAN": 0.009, "PBEsol": 0.01}, "spin_in_its_sphere_in_HSE06": {"p": 0.001}, "isotropic_a_MHz": {"HSE06": -3.75, "DD-PBE0": -3.29, "r²SCAN": -4.57, "PBEsol": -5.08}, "core's_part_of_a_in_HSE06_MHz": 0.14, "axial_b_MHz": {"HSE06": -0.51, "DD-PBE0": -0.49, "r²SCAN": -0.6, "PBEsol": -0.52}, "principal_values_in_HSE06_MHz": [-4.76, -3.26, -3.23], "axis_of_b_in_HSE06": "-0.57 0.08 0.82", "quadrupole_coupling_eQVzz/h_MHz": {"HSE06": -9.24, "DD-PBE0": -9.45, "r²SCAN": -9.11, "PBEsol": -8.74}, "η_in_HSE06": 0.6}], "agreement_between_methods": {"about": "Each is against HSE06. The overlap is 1 − Σ|s − s′|/Σ(|s| + |s′|) over all atoms, and is 1 where their spins are the same. The counts and the mean are over the shells above that have a principal value of 5 MHz or more in HSE06, and the mean is of the changes' sizes, in the principal value whose axis lies nearest to that of HSE06's largest.", "DD-PBE0": {"overlap_of_the_atoms'_spins": 0.99, "shells_with_the_same_sign_of_a": "6 of 6", "same_strongest_shell": true, "mean_change_in_the_largest_principal_value_percent": 2}, "r²SCAN": {"overlap_of_the_atoms'_spins": 0.99, "shells_with_the_same_sign_of_a": "6 of 6", "same_strongest_shell": true, "mean_change_in_the_largest_principal_value_percent": 9}, "PBEsol": {"overlap_of_the_atoms'_spins": 0.97, "shells_with_the_same_sign_of_a": "6 of 6", "same_strongest_shell": true, "mean_change_in_the_largest_principal_value_percent": 7}}, "host_crystal": {"space_group": "P3_221", "primitive_cell_Å": ["4.9192 0.0000 0.0000", "-2.4596 4.2602 0.0000", "0.0000 0.0000 5.4160"], "supercell_matrix": [[-2, 1, 0], [-2, -3, 0], [2, 1, 2]], "nearest_image_Å": 13}, "run_times": ["a rough start in PBEsol or PBEsol+U, an HSE06 relaxation, and the couplings in HSE06 and then in the three other methods, in VASP (143 atoms): 4,328 s on 16 vCPUs (AMD EPYC)."]}